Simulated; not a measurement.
{"formula": "C11H13NO", "space_group": "P2_1", "property": "Bader charges", "method": {"name": "r²SCAN+rVV10, with Bader's analysis of the density", "program": "our DFT code", "known_error": "In our tests on over 100 crystals, our DFT code's and VASP's mean charges of an element differed by 0.01 e in the median, and by about 0.3 e at most, in perchlorates, where our DFT code's match a calculation with all the electrons."}, "notes": ["Sites are numbered by element in the order of the structure's list, and are given only where an element's atoms differ by 0.05 e or more.", "A Bader charge is not an oxidation state: in a salt it's usually smaller, and in an alloy it also counts how the atoms share the space.", "Our own script averages the atoms' charges, and gives any maximum of the density on a bond between two like atoms of a non-metal or metalloid to those atoms.", "The remaining notes are on the crystal's structure and ground state.", "In a crystal of molecules, the gap in r²SCAN+rVV10 was typically 35 to 45% narrower than by G₀W₀ in our tests."], "values": {"mean_charges_e": {"C": 0.14, "H": 0.07, "O": -1.17, "N": -1.34}, "charges_of_unlike_sites_e": {"C1": -0.01, "C2": -0.02, "C3": 0.38, "C4": -0.02, "C5": 0.37, "C6": 0.48, "C7": -0.03, "C8": -0.01, "C9": -0.04, "C10": 0.47, "C11": 0.0, "H1": 0.07, "H2": 0.47, "H3": 0.05, "H4": 0.06, "H5": 0.03, "H6": 0.03, "H7": 0.05, "H8": 0.02, "H9": 0.06, "H10": 0.02, "H11": 0.04, "H12": 0.03, "H13": 0.03}, "mean_basin_volumes_Å3": {"C": 10.0, "H": 6.3, "O": 13.8, "N": 15.0}}, "structure": {"cell": {"a": 7.729, "b": 6.035, "c": 9.52, "beta": 93.42}, "sites": [["C", "2a", 0.0679, 0, 0.2102], ["C", "2a", 0.1203, 0.8694, 0.1014], ["C", "2a", 0.1338, 0.9507, 0.3456], ["C", "2a", 0.1856, 0.0144, 0.7266], ["C", "2a", 0.1954, 0.9393, 0.5791], ["C", "2a", 0.2373, 0.6926, 0.1267], ["C", "2a", 0.2471, 0.7697, 0.3741], ["C", "2a", 0.2838, 0.7639, 0.5236], ["C", "2a", 0.301, 0.6391, 0.2623], ["C", "2a", 0.3941, 0.399, 0.0262], ["C", "2a", 0.3985, 0.6022, 0.6021], ["H", "2a", 0.0232, 0.6339, 0.8105], ["H", "2a", 0.0128, 0.1658, 0.4851], ["H", "2a", 0.0512, 0.0399, 0.7529], ["H", "2a", 0.0708, 0.9013, -0.0055], ["H", "2a", 0.2448, 0.893, 0.7991], ["H", "2a", 0.2522, 0.1729, 0.7444], ["H", "2a", 0.3354, 0.2668, 0.0862], ["H", "2a", 0.3692, 0.4321, 0.5685], ["H", "2a", 0.3889, 0.5014, 0.2828], ["H", "2a", 0.3841, 0.6113, 0.7154], ["H", "2a", 0.4174, 0.3403, 0.9209], ["H", "2a", 0.4645, 0.1295, 0.4158], ["H", "2a", 0.5179, 0.4477, 0.0787], ["O", "2a", 0.2809, 0.5833, 0.0079], ["N", "2a", 0.1073, 0.0532, 0.4715]], "relaxed_in": "r²SCAN+rVV10", "starting_structure": "a measured one from the Crystallography Open Database"}, "ground_state": {"method": "r²SCAN+rVV10", "program": "our DFT code", "energy_above_hull_meV_per_atom": 147, "magnetic_order": "none"}, "notes_on_the_results": {"notes": ["The remaining notes are on the crystal's structure and ground state.", "Its volume ends 5% smaller than in the measured structure from which it began. The calculation leaves out thermal and zero-point expansion."]}, "run_times": {"this_property": ["Our DFT code, r²SCAN+rVV10 single point with Bader charges (52 atoms, 90 k-points): 33 s on 16 vCPUs (Intel Xeon)."]}}